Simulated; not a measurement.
{"formula": "Cs2PbGeCl6", "space_group": "Fm-3m", "property": "orbital make-up of the electronic states", "method": {"name": "r²SCAN+rVV10, with Löwdin's projections of the states", "program": "our DFT code", "known_error": "In our tests on 61 crystals, our DFT code and VASP agreed within 0.05 eV on a centre and 1 point on a share nine times in ten, but another choice of orbitals often changes a share by 10 to 60% of itself, and typically moves a centre by 0.1 eV, or by 0.3 for an early metal's d and 0.7 for a metal's p."}, "notes": ["Our DFT code projects the states on free atoms' orbitals, made orthogonal by Löwdin's method, and our own script averages over energy, so counts and shares are approximate.", "A shell's centre is the mean energy of the middle 80% of its filled states, over all its element's atoms, and its marks are the means around their 10% and 90% points. Its count includes its share of the bonds, so a formally empty shell has one too.", "Energies are from the valence-band top, and states are counted down to −17 eV. A shell may have gaps between its marks, so its centre is a mean and needn't be a level. Weight in a distant band can pull a mark far out, and the centre too.", "The shares of the highest filled and the lowest empty state are means over any states that are degenerate with them. Those within 0.3 eV can differ, since a flatter band nearby can outweigh that state.", "The rest of the states lies in shells that aren't named, such as most elements' outer s, or in no orbital, as between the atoms. Most metals' empty p shells aren't projected on, so their neighbours' counts and shares take in part of that weight.", "The empty d shell of Cs isn't projected on, so the other atoms' shares take in part of that weight.", "These states are calculated without spin–orbit coupling, which would split Cs 5p and Pb 6p, and could mix or swap the make-up of the band edges.", "The remaining notes are on the crystal's structure and ground state.", "Without spin–orbit coupling, the gap in r²SCAN+rVV10 of a compound of Pb, Bi or Po can be far wider than the real one, as it is in PbTe and Bi₂Te₃.", "With spin–orbit coupling a gap in r²SCAN+rVV10 is usually too narrow, so it needn't be nearer the real one than the gap without."], "structure": {"cell": {"a": 10.855}, "sites": [["Cs", "8c", 0.25, 0.25, 0.25], ["Pb", "4a", 0, 0, 0], ["Ge", "4b", 0.5, 0.5, 0.5], ["Cl", "24e", 0.2594, 0, 0]], "relaxed_in": "r²SCAN+rVV10", "starting_structure": "a calculated one from the Alexandria database"}, "values": {"filled_shells": {"Cs 5p": {"electrons_per_atom": 6.0, "centre_eV": -8.61, "lower_mark_eV": -8.7, "upper_mark_eV": -8.6}, "Pb 6s": {"electrons_per_atom": 1.9, "centre_eV": -7.56, "lower_mark_eV": -10.4, "upper_mark_eV": -2.2}, "Pb 6p": {"electrons_per_atom": 1.4, "centre_eV": null, "lower_mark_eV": null, "upper_mark_eV": -2.4}, "Ge 4s": {"electrons_per_atom": 1.9, "centre_eV": -6.78, "lower_mark_eV": -11.2, "upper_mark_eV": -1.3}, "Ge 4p": {"electrons_per_atom": 1.5, "centre_eV": null, "lower_mark_eV": null, "upper_mark_eV": -3.5}, "Cl 3p": {"electrons_per_atom": 5.5, "centre_eV": -3.61, "lower_mark_eV": -5.5, "upper_mark_eV": -2.7}}, "shares_within_0.3_eV_of_the_valence_band_top_percent": {"Cl 3p": 56, "Ge 4s": 22, "Pb 6s": 13, "Pb 6p": 4, "Ge 4p": 3, "the rest": 2}, "shares_within_0.3_eV_of_the_conduction_band_bottom_percent": {"Pb 6p": 44, "Ge 4p": 39, "Cl 3p": 3, "the rest": 14}, "shares_of_the_highest_filled_state_percent": {"Cl 3p": 61, "Ge 4s": 24, "Pb 6s": 15}, "shares_of_the_lowest_empty_state_percent": {"Pb 6p": 45, "Ge 4p": 40, "the rest": 14}}, "ground_state": {"method": "r²SCAN+rVV10", "program": "our DFT code", "energy_above_hull_meV_per_atom": 23, "magnetic_order": "none"}, "notes_on_the_results": {"notes": ["Part of Pb 6p lies far down, among the s bands, which pull its lower mark down to −16.0 eV, and can pull its centre too, which comes out at −6.58 eV, so neither is given as a value.", "Part of Ge 4p lies far down, among the s bands, which pull its lower mark down to −16.0 eV, and can pull its centre too, which comes out at −6.72 eV, so neither is given as a value.", "The highest energy at which Cs 5p holds most of the states is −8.49 eV, with no empty range between that and the next filled states."]}, "run_times": {"this_property": ["Our DFT code, r²SCAN+rVV10 single point with density of states (10 atoms, 4×4×4 k-mesh, 9×9×9 k-mesh for the density of states): 10 s on 16 vCPUs (Intel Xeon)."]}}